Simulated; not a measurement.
{"material": "amorphous Hf₂In₂O₇ on GaN", "family": "amorphous insulators on GaN and silicon carbide", "design": {"channel": "GaN", "host": "In", "guest": "Hf", "share": 0.5, "nitrogen": 0}, "what": "one periodic stack of amorphous Hf₂In₂O₇ and GaN(0001), with two interfaces", "formula": "Ga120Hf20In20H18N120O79", "method": "Quenched from the melt with the learned potential PET-MAD, and partly relaxed in r²SCAN with the channel's inner planes held. The barriers use this stack's line-up, HSE06 edges for the channel, and dielectric-dependent PBE0 edges for the vibrating glass. The channel is two mirrored halves, whose backs are capped with hydrogen and face each other across a gap.", "check_against_measurements": {"summary": "Barriers for holes were compared with 18 photoemission values from three groups, mostly of simple oxides on GaN. A change of insulator within one group's values was 0.63 eV off, against 1.03 eV for predicting no change, but among the metal oxides alone it was hardly better than predicting no change. Barriers for electrons failed the same check (1.6 eV off, no better than no change), and oxynitrides, the interface's own dipole and the other properties are unchecked.", "properties": {"barrier for holes": {"bar": "missed, with an error in a change of 0.63 eV, where 0.5 was allowed and predicting no change gives 1.03", "least_change_taken_as_resolved": "0.65 eV"}}, "failed": {"barrier for electrons": "an error in a change of 1.63 eV, against a bar of 0.50 and 1.60 for predicting no change"}}, "known_limit": "Against 12 measured cases on GaN and SiC, ten of this method's conduction edges were within about 0.8 eV, as often high as low. MgO's was about 3 eV too low, and that of an oxide of Al and Ti 1.5 eV too high. So a change in the barrier for electrons between insulators was no better than predicting none.", "caveats": ["By our own rule, a cell is partly crystallised if its cations' strongest Bragg peak is over half a perfect crystal's. Glassy ones have 0.15 to 0.4 of it, and some lie between.", "The hybrid's gaps of these glasses can miss those of real films by about 2 eV either way. Silica's is 9.9 eV against a measured 8.9 (Afanas'ev and Stesmans, 2000), and MgO's barriers on GaN are 2.3 eV for holes and 0.1 for electrons, against a measured 1.2 and 2.8 (Supardan and colleagues, 2019)."], "against_photoemission": "This very pair wasn't compared. In the check's HfO₂ on GaN, the barrier for holes is 0.31 eV above the median of 2 series of measurements (whose values span 1.3 eV). This design may miss by another amount.", "quench_ps": 13.8, "partly_crystallised": false, "strongest_bragg_peak_of_the_cations": 0.4, "barriers_ev": {"electrons": -0.184, "holes": 1.278}, "r2scan_gap_at_one_k_point_ev": 2.356, "largest_force_left_ev_angstrom": 0.081, "structure_from_learned_potential": {"lattice_angstrom": [[9.567, 5.524, 0.0], [-9.567, 5.524, 0.0], [0.0, 0.0, 44.671]], "sites_fractional": [["Ga", 0.9949, 0.4989, 0.6297], ["Ga", 0.1604, 0.8313, 0.6281], ["Ga", 0.9978, 0.0018, 0.6261], ["Ga", 0.1645, 0.3382, 0.6283], ["Ga", 0.3293, 0.6695, 0.6285], ["Ga", 0.3317, 0.1699, 0.6285], ["Ga", 0.4929, 0.5031, 0.6299], ["Ga", 0.6621, 0.8348, 0.6266], ["Ga", 0.4954, 0.0022, 0.6258], ["Ga", 0.6614, 0.3355, 0.6285], ["Ga", 0.8309, 0.6668, 0.6293], ["Ga", 0.8256, 0.1644, 0.628], ["N", 0.1605, 0.6648, 0.614], ["N", 0.3264, 0.0007, 0.6138], ["N", 0.1656, 0.1705, 0.6139], ["N", 0.3297, 0.5027, 0.6134], ["N", 0.4955, 0.8343, 0.613], ["N", 0.4959, 0.3373, 0.6144], ["N", 0.6632, 0.6663, 0.6149], ["N", 0.8305, 0.0015, 0.613], ["N", 0.6625, 0.17, 0.613], ["N", 0.8299, 0.501, 0.6142], ["N", 0.9957, 0.8333, 0.6135], ["N", 0.9945, 0.3321, 0.6148], ["Ga", 0.1658, 0.666, 0.5704], ["Ga", 0.332, 0.0001, 0.57], ["Ga", 0.1671, 0.1677, 0.5701], ["Ga", 0.3333, 0.5004, 0.5702], ["Ga", 0.499, 0.8329, 0.5697], ["Ga", 0.4997, 0.3342, 0.5706], ["Ga", 0.6663, 0.6659, 0.5707], ["Ga", 0.833, 0.0005, 0.5696], ["Ga", 0.6665, 0.1676, 0.5698], ["Ga", 0.8332, 0.5002, 0.5706], ["Ga", 0.9993, 0.8328, 0.57], ["Ga", 0.9994, 0.3334, 0.5706], ["N", 0.0, 0.5, 0.5556], ["N", 0.1667, 0.8333, 0.5556], ["N", 0.0, 0.0, 0.5556], ["N", 0.1667, 0.3333, 0.5556], ["N", 0.3333, 0.6667, 0.5556], ["N", 0.3333, 0.1667, 0.5556], ["N", 0.5, 0.5, 0.5556], ["N", 0.6667, 0.8333, 0.5556], ["N", 0.5, 0.0, 0.5556], ["N", 0.6667, 0.3333, 0.5556], ["N", 0.8333, 0.6667, 0.5556], ["N", 0.8333, 0.1667, 0.5556], ["Ga", 0.0, 0.5, 0.5118], ["Ga", 0.1667, 0.8333, 0.5118], ["Ga", 0.0, 0.0, 0.5118], ["Ga", 0.1667, 0.3333, 0.5118], ["Ga", 0.3333, 0.6667, 0.5118], ["Ga", 0.3333, 0.1667, 0.5118], ["Ga", 0.5, 0.5, 0.5118], ["Ga", 0.6667, 0.8333, 0.5118], ["Ga", 0.5, 0.0, 0.5118], ["Ga", 0.6667, 0.3333, 0.5118], ["Ga", 0.8333, 0.6667, 0.5118], ["Ga", 0.8333, 0.1667, 0.5118], ["N", 0.1667, 0.6667, 0.4975], ["N", 0.3333, 1.0, 0.4975], ["N", 0.1667, 0.1667, 0.4975], ["N", 0.3333, 0.5, 0.4975], ["N", 0.5, 0.8333, 0.4975], ["N", 0.5, 0.3333, 0.4975], ["N", 0.6667, 0.6667, 0.4975], ["N", 0.8333, 1.0, 0.4975], ["N", 0.6667, 0.1667, 0.4975], ["N", 0.8333, 0.5, 0.4975], ["N", 0.0, 0.8333, 0.4975], ["N", 1.0, 0.3333, 0.4975], ["Ga", 0.1667, 0.6667, 0.4537], ["Ga", 0.3333, 1.0, 0.4537], ["Ga", 0.1667, 0.1667, 0.4537], ["Ga", 0.3333, 0.5, 0.4537], ["Ga", 0.5, 0.8333, 0.4537], ["Ga", 0.5, 0.3333, 0.4537], ["Ga", 0.6667, 0.6667, 0.4537], ["Ga", 0.8333, 1.0, 0.4537], ["Ga", 0.6667, 0.1667, 0.4537], ["Ga", 0.8333, 0.5, 0.4537], ["Ga", 0.0, 0.8333, 0.4537], ["Ga", 1.0, 0.3333, 0.4537], ["N", 0.0, 0.5, 0.4393], ["N", 0.1667, 0.8333, 0.4393], ["N", 0.0, 0.0, 0.4393], ["N", 0.1667, 0.3333, 0.4393], ["N", 0.3333, 0.6667, 0.4393], ["N", 0.3333, 0.1667, 0.4393], ["N", 0.5, 0.5, 0.4393], ["N", 0.6667, 0.8333, 0.4393], ["N", 0.5, 0.0, 0.4393], ["N", 0.6667, 0.3333, 0.4393], ["N", 0.8333, 0.6667, 0.4393], ["N", 0.8333, 0.1667, 0.4393], ["Ga", 0.0, 0.5, 0.3955], ["Ga", 0.1667, 0.8333, 0.3955], ["Ga", 0.0, 0.0, 0.3955], ["Ga", 0.1667, 0.3333, 0.3955], ["Ga", 0.3333, 0.6667, 0.3955], ["Ga", 0.3333, 0.1667, 0.3955], ["Ga", 0.5, 0.5, 0.3955], ["Ga", 0.6667, 0.8333, 0.3955], ["Ga", 0.5, 0.0, 0.3955], ["Ga", 0.6667, 0.3333, 0.3955], ["Ga", 0.8333, 0.6667, 0.3955], ["Ga", 0.8333, 0.1667, 0.3955], ["N", 0.1667, 0.6667, 0.3812], ["N", 0.3333, 1.0, 0.3812], ["N", 0.1667, 0.1667, 0.3812], ["N", 0.3333, 0.5, 0.3812], ["N", 0.5, 0.8333, 0.3812], ["N", 0.5, 0.3333, 0.3812], ["N", 0.6667, 0.6667, 0.3812], ["N", 0.8333, 1.0, 0.3812], ["N", 0.6667, 0.1667, 0.3812], ["N", 0.8333, 0.5, 0.3812], ["N", 0.0, 0.8333, 0.3812], ["N", 1.0, 0.3333, 0.3812], ["H", 0.3333, 1.0, 0.3584], ["H", 0.1667, 0.1667, 0.3584], ["H", 0.3333, 0.5, 0.3584], ["H", 0.5, 0.8333, 0.3584], ["H", 0.6667, 0.6667, 0.3584], ["H", 0.6667, 0.1667, 0.3584], ["H", 0.8333, 0.5, 0.3584], ["H", 0.0, 0.8333, 0.3584], ["H", 1.0, 0.3333, 0.3584], ["Ga", 0.9977, 0.4926, 0.9975], ["Ga", 0.1686, 0.8311, 0.0024], ["Ga", 0.9972, 0.0005, 0.0023], ["Ga", 0.1679, 0.3337, 0.0014], ["Ga", 0.3326, 0.6654, 0.9986], ["Ga", 0.3288, 0.1641, 1.0], ["Ga", 0.4995, 0.4961, 0.9993], ["Ga", 0.6638, 0.8255, 0.0006], ["Ga", 0.5003, 0.9971, 0.9986], ["Ga", 0.6637, 0.329, 0.9993], ["Ga", 0.8307, 0.6624, 0.0032], ["Ga", 0.8299, 0.1608, 0.9993], ["N", 0.1628, 0.6598, 0.014], ["N", 0.3354, 0.0008, 0.0142], ["N", 0.1655, 0.1657, 0.0155], ["N", 0.3362, 0.5016, 0.0139], ["N", 0.4985, 0.8301, 0.014], ["N", 0.4978, 0.3295, 0.0141], ["N", 0.663, 0.6608, 0.0155], ["N", 0.8278, 0.9949, 0.0148], ["N", 0.6646, 0.1639, 0.0139], ["N", 0.8323, 0.4941, 0.0137], ["N", 0.0002, 0.8324, 0.0149], ["N", 0.997, 0.3276, 0.0142], ["Ga", 0.166, 0.6646, 0.0577], ["Ga", 0.3347, 0.001, 0.058], ["Ga", 0.1672, 0.1669, 0.0586], ["Ga", 0.3345, 0.501, 0.0577], ["Ga", 0.4996, 0.8329, 0.0576], ["Ga", 0.5001, 0.3332, 0.0577], ["Ga", 0.6655, 0.6659, 0.0586], ["Ga", 0.8322, 0.9996, 0.0582], ["Ga", 0.6662, 0.1661, 0.0576], ["Ga", 0.8336, 0.4982, 0.0577], ["Ga", 0.0004, 0.8336, 0.0586], ["Ga", 0.9993, 0.3326, 0.0577], ["N", 0.0, 0.5, 0.0725], ["N", 0.1667, 0.8333, 0.0725], ["N", 0.0, 0.0, 0.0725], ["N", 0.1667, 0.3333, 0.0725], ["N", 0.3333, 0.6667, 0.0725], ["N", 0.3333, 0.1667, 0.0725], ["N", 0.5, 0.5, 0.0725], ["N", 0.6667, 0.8333, 0.0725], ["N", 0.5, 0.0, 0.0725], ["N", 0.6667, 0.3333, 0.0725], ["N", 0.8333, 0.6667, 0.0725], ["N", 0.8333, 0.1667, 0.0725], ["Ga", 0.0, 0.5, 0.1163], ["Ga", 0.1667, 0.8333, 0.1163], ["Ga", 0.0, 0.0, 0.1163], ["Ga", 0.1667, 0.3333, 0.1163], ["Ga", 0.3333, 0.6667, 0.1163], ["Ga", 0.3333, 0.1667, 0.1163], ["Ga", 0.5, 0.5, 0.1163], ["Ga", 0.6667, 0.8333, 0.1163], ["Ga", 0.5, 0.0, 0.1163], ["Ga", 0.6667, 0.3333, 0.1163], ["Ga", 0.8333, 0.6667, 0.1163], ["Ga", 0.8333, 0.1667, 0.1163], ["N", 0.1667, 0.6667, 0.1306], ["N", 0.3333, 1.0, 0.1306], ["N", 0.1667, 0.1667, 0.1306], ["N", 0.3333, 0.5, 0.1306], ["N", 0.5, 0.8333, 0.1306], ["N", 0.5, 0.3333, 0.1306], ["N", 0.6667, 0.6667, 0.1306], ["N", 0.8333, 1.0, 0.1306], ["N", 0.6667, 0.1667, 0.1306], ["N", 0.8333, 0.5, 0.1306], ["N", 0.0, 0.8333, 0.1306], ["N", 1.0, 0.3333, 0.1306], ["Ga", 0.1667, 0.6667, 0.1744], ["Ga", 0.3333, 1.0, 0.1744], ["Ga", 0.1667, 0.1667, 0.1744], ["Ga", 0.3333, 0.5, 0.1744], ["Ga", 0.5, 0.8333, 0.1744], ["Ga", 0.5, 0.3333, 0.1744], ["Ga", 0.6667, 0.6667, 0.1744], ["Ga", 0.8333, 1.0, 0.1744], ["Ga", 0.6667, 0.1667, 0.1744], ["Ga", 0.8333, 0.5, 0.1744], ["Ga", 0.0, 0.8333, 0.1744], ["Ga", 1.0, 0.3333, 0.1744], ["N", 0.0, 0.5, 0.1887], ["N", 0.1667, 0.8333, 0.1887], ["N", 0.0, 0.0, 0.1887], ["N", 0.1667, 0.3333, 0.1887], ["N", 0.3333, 0.6667, 0.1887], ["N", 0.3333, 0.1667, 0.1887], ["N", 0.5, 0.5, 0.1887], ["N", 0.6667, 0.8333, 0.1887], ["N", 0.5, 0.0, 0.1887], ["N", 0.6667, 0.3333, 0.1887], ["N", 0.8333, 0.6667, 0.1887], ["N", 0.8333, 0.1667, 0.1887], ["Ga", 0.0, 0.5, 0.2326], ["Ga", 0.1667, 0.8333, 0.2326], ["Ga", 0.0, 0.0, 0.2326], ["Ga", 0.1667, 0.3333, 0.2326], ["Ga", 0.3333, 0.6667, 0.2326], ["Ga", 0.3333, 0.1667, 0.2326], ["Ga", 0.5, 0.5, 0.2326], ["Ga", 0.6667, 0.8333, 0.2326], ["Ga", 0.5, 0.0, 0.2326], ["Ga", 0.6667, 0.3333, 0.2326], ["Ga", 0.8333, 0.6667, 0.2326], ["Ga", 0.8333, 0.1667, 0.2326], ["N", 0.1667, 0.6667, 0.2469], ["N", 0.3333, 1.0, 0.2469], ["N", 0.1667, 0.1667, 0.2469], ["N", 0.3333, 0.5, 0.2469], ["N", 0.5, 0.8333, 0.2469], ["N", 0.5, 0.3333, 0.2469], ["N", 0.6667, 0.6667, 0.2469], ["N", 0.8333, 1.0, 0.2469], ["N", 0.6667, 0.1667, 0.2469], ["N", 0.8333, 0.5, 0.2469], ["N", 0.0, 0.8333, 0.2469], ["N", 1.0, 0.3333, 0.2469], ["H", 0.3333, 1.0, 0.2697], ["H", 0.1667, 0.1667, 0.2697], ["H", 0.3333, 0.5, 0.2697], ["H", 0.5, 0.8333, 0.2697], ["H", 0.6667, 0.6667, 0.2697], ["H", 0.6667, 0.1667, 0.2697], ["H", 0.8333, 0.5, 0.2697], ["H", 0.0, 0.8333, 0.2697], ["H", 1.0, 0.3333, 0.2697], ["O", 0.787, 0.1487, 0.6689], ["O", 0.4853, 0.8641, 0.9038], ["O", 0.3017, 0.0872, 0.7757], ["Hf", 0.3157, 0.5254, 0.6976], ["O", 0.9911, 0.4602, 0.9566], ["O", 0.7326, 0.1179, 0.8975], ["In", 0.8036, 0.321, 0.694], ["Hf", 0.4903, 0.3096, 0.9325], ["O", 0.0575, 0.0965, 0.777], ["In", 0.5088, 0.3663, 0.6965], ["In", 0.9993, 0.6607, 0.6968], ["O", 0.0035, 0.0123, 0.9611], ["Hf", 0.3201, 0.832, 0.9319], ["Hf", 0.1522, 0.4807, 0.8223], ["O", 0.3176, 0.6703, 0.9574], ["O", 0.554, 0.2288, 0.8988], ["O", 0.6267, 0.5458, 0.7292], ["Hf", 0.6829, 0.6529, 0.9324], ["In", 0.5043, 0.0734, 0.7594], ["In", 0.3141, 0.731, 0.7487], ["O", 0.3296, 0.1711, 0.6708], ["O", 0.0681, 0.8138, 0.7943], ["O", 0.456, 0.6687, 0.7287], ["Hf", 0.6454, 0.7236, 0.7491], ["O", 0.172, 0.6537, 0.8449], ["Hf", 0.0911, 0.9145, 0.7532], ["O", 0.1189, 0.9961, 0.9138], ["O", 0.352, 0.5524, 0.8415], ["O", 0.8455, 0.6821, 0.671], ["O", 0.4949, 0.3989, 0.845], ["O", 0.9995, 0.1463, 0.722], ["In", 0.8451, 0.8166, 0.8699], ["O", 0.1272, 0.3092, 0.8487], ["Hf", 0.6631, 0.429, 0.7601], ["O", 0.6848, 0.6104, 0.7847], ["O", 0.3627, 0.0062, 0.841], ["O", 0.6181, 0.7041, 0.8398], ["O", 0.4441, 0.9349, 0.7227], ["O", 0.0024, 0.0126, 0.6677], ["O", 0.6737, 0.0516, 0.7849], ["O", 0.9047, 0.8109, 0.7328], ["O", 0.1728, 0.5341, 0.727], ["O", 0.5276, 0.4911, 0.9577], ["O", 0.6497, 0.3137, 0.9572], ["In", 0.9255, 0.2019, 0.8716], ["In", 0.0093, 0.6296, 0.8781], ["Hf", 0.2083, 0.019, 0.8743], ["O", 0.7853, 0.9011, 0.7748], ["O", 0.8548, 0.4796, 0.7271], ["O", 0.8354, 0.0991, 0.8292], ["In", 0.8158, 0.305, 0.9325], ["O", 0.1728, 0.3427, 0.6702], ["Hf", 0.4833, 0.5428, 0.8085], ["O", 0.603, 0.4827, 0.9039], ["O", 0.5238, 0.7198, 0.786], ["O", 0.188, 0.3412, 0.9607], ["O", 0.8062, 0.1399, 0.9581], ["O", 0.7199, 0.9035, 0.7224], ["O", 0.8304, 0.6728, 0.9622], ["O", 0.8226, 0.589, 0.8515], ["Hf", 0.1393, 0.1748, 0.9338], ["In", 0.2614, 0.2645, 0.7643], ["O", 0.0506, 0.278, 0.9108], ["O", 0.8463, 0.4272, 0.894], ["In", 0.0314, 0.0828, 0.8233], ["O", 0.9261, 0.2821, 0.7743], ["O", 0.5507, 0.263, 0.7314], ["O", 0.3208, 0.1847, 0.9585], ["O", 0.7311, 0.1449, 0.7252], ["Hf", 0.6733, 0.3992, 0.8706], ["O", 0.0863, 0.8346, 0.8565], ["In", 0.6662, 0.9596, 0.9328], ["O", 0.6621, 0.8011, 0.9592], ["In", 0.8667, 0.6743, 0.809], ["O", 0.6522, 0.3397, 0.6698], ["O", 0.9944, 0.039, 0.8704], ["O", 0.4875, 0.9997, 0.667], ["In", 0.425, 0.2, 0.8146], ["O", 0.3271, 0.661, 0.669], ["O", 0.8404, 0.4801, 0.7878], ["Hf", 0.1459, 0.1728, 0.694], ["O", 0.1954, 0.0424, 0.7192], ["O", 0.6827, 0.7909, 0.9007], ["O", 0.3077, 0.2494, 0.9025], ["O", 0.5529, 0.9086, 0.8466], ["O", 0.4699, 0.3764, 0.783], ["In", 0.3182, 0.983, 0.6925], ["O", 0.4921, 0.9696, 0.9577], ["Hf", 0.7823, 0.2473, 0.8082], ["In", 0.0052, 0.4883, 0.7571], ["O", 0.1608, 0.6631, 0.9099], ["O", 0.4696, 0.5005, 0.6713], ["O", 0.975, 0.4887, 0.671], ["O", 0.3388, 0.9745, 0.8982], ["O", 0.9457, 0.3765, 0.8357], ["Hf", 0.8501, 0.086, 0.7529], ["O", 0.1799, 0.8416, 0.961], ["O", 0.8656, 0.8643, 0.8245], ["O", 0.2474, 0.1662, 0.841], ["O", 0.3065, 0.3381, 0.7202], ["O", 0.6448, 0.227, 0.8459], ["In", 0.0082, 0.8338, 0.9421], ["O", 0.8791, 0.7162, 0.9064], ["O", 0.3453, 0.5233, 0.8987], ["O", 0.2683, 0.4241, 0.7933], ["O", 0.1554, 0.8235, 0.6695], ["O", 0.1634, 0.614, 0.788], ["O", 0.3676, 0.8778, 0.7839], ["Hf", 0.3139, 0.3727, 0.8678], ["In", 0.1767, 0.4923, 0.9307], ["Hf", 0.6305, 0.9864, 0.6935], ["O", 0.6075, 0.2464, 0.7887], ["Hf", 0.2278, 0.8181, 0.8171], ["O", 0.1356, 0.7704, 0.7344], ["In", 0.8375, 0.8481, 0.6907], ["Hf", 0.5264, 0.0424, 0.8741], ["O", 0.6715, 0.8551, 0.6676], ["In", 0.4876, 0.7153, 0.874], ["Hf", 0.6809, 0.8897, 0.8136]]}, "structure_after_r2scan": {"lattice_angstrom": [[9.567, 5.524, 0.0], [-9.567, 5.524, 0.0], [0.0, 0.0, 44.671]], "sites_fractional": [["Ga", 0.9977, 0.5008, 0.6295], ["Ga", 0.1635, 0.8333, 0.6281], ["Ga", 0.001, 0.0038, 0.626], ["Ga", 0.1674, 0.3397, 0.6283], ["Ga", 0.3319, 0.6706, 0.6282], ["Ga", 0.3345, 0.1714, 0.6284], ["Ga", 0.496, 0.5044, 0.6295], ["Ga", 0.6647, 0.836, 0.6265], ["Ga", 0.4984, 0.0036, 0.6256], ["Ga", 0.6644, 0.337, 0.6282], ["Ga", 0.8339, 0.6683, 0.6292], ["Ga", 0.8284, 0.166, 0.6277], ["N", 0.1633, 0.6668, 0.614], ["N", 0.3295, 0.0023, 0.6138], ["N", 0.1685, 0.1725, 0.6139], ["N", 0.3323, 0.504, 0.6134], ["N", 0.4983, 0.8358, 0.6129], ["N", 0.4987, 0.3385, 0.6142], ["N", 0.6661, 0.6679, 0.6148], ["N", 0.8333, 0.003, 0.6129], ["N", 0.6651, 0.1714, 0.6129], ["N", 0.8326, 0.5026, 0.6141], ["N", 0.9986, 0.8351, 0.6135], ["N", 0.9974, 0.3339, 0.6148], ["Ga", 0.1661, 0.6663, 0.5704], ["Ga", 0.3322, 0.0002, 0.57], ["Ga", 0.1675, 0.168, 0.5701], ["Ga", 0.3335, 0.5005, 0.5702], ["Ga", 0.4994, 0.8331, 0.5696], ["Ga", 0.5, 0.3343, 0.5704], ["Ga", 0.6667, 0.6661, 0.5706], ["Ga", 0.8333, 0.0007, 0.5696], ["Ga", 0.6668, 0.1678, 0.5697], ["Ga", 0.8335, 0.5005, 0.5705], ["Ga", 0.9996, 0.8329, 0.57], ["Ga", 0.9998, 0.3337, 0.5706], ["N", 0.0, 0.5, 0.5556], ["N", 0.1667, 0.8333, 0.5556], ["N", 0.0, 0.0, 0.5556], ["N", 0.1667, 0.3333, 0.5556], ["N", 0.3333, 0.6667, 0.5556], ["N", 0.3333, 0.1667, 0.5556], ["N", 0.5, 0.5, 0.5556], ["N", 0.6667, 0.8333, 0.5556], ["N", 0.5, 0.0, 0.5556], ["N", 0.6667, 0.3333, 0.5556], ["N", 0.8333, 0.6667, 0.5556], ["N", 0.8333, 0.1667, 0.5556], ["Ga", 0.0, 0.5, 0.5118], ["Ga", 0.1667, 0.8333, 0.5118], ["Ga", 0.0, 0.0, 0.5118], ["Ga", 0.1667, 0.3333, 0.5118], ["Ga", 0.3333, 0.6667, 0.5118], ["Ga", 0.3333, 0.1667, 0.5118], ["Ga", 0.5, 0.5, 0.5118], ["Ga", 0.6667, 0.8333, 0.5118], ["Ga", 0.5, 0.0, 0.5118], ["Ga", 0.6667, 0.3333, 0.5118], ["Ga", 0.8333, 0.6667, 0.5118], ["Ga", 0.8333, 0.1667, 0.5118], ["N", 0.1667, 0.6667, 0.4975], ["N", 0.3333, 1.0, 0.4975], ["N", 0.1667, 0.1667, 0.4975], ["N", 0.3333, 0.5, 0.4975], ["N", 0.5, 0.8333, 0.4975], ["N", 0.5, 0.3333, 0.4975], ["N", 0.6667, 0.6667, 0.4975], ["N", 0.8333, 1.0, 0.4975], ["N", 0.6667, 0.1667, 0.4975], ["N", 0.8333, 0.5, 0.4975], ["N", 0.0, 0.8333, 0.4975], ["N", 1.0, 0.3333, 0.4975], ["Ga", 0.1667, 0.6667, 0.4537], ["Ga", 0.3333, 1.0, 0.4537], ["Ga", 0.1667, 0.1667, 0.4537], ["Ga", 0.3333, 0.5, 0.4537], ["Ga", 0.5, 0.8333, 0.4537], ["Ga", 0.5, 0.3333, 0.4537], ["Ga", 0.6667, 0.6667, 0.4537], ["Ga", 0.8333, 1.0, 0.4537], ["Ga", 0.6667, 0.1667, 0.4537], ["Ga", 0.8333, 0.5, 0.4537], ["Ga", 0.0, 0.8333, 0.4537], ["Ga", 1.0, 0.3333, 0.4537], ["N", 0.0, 0.5, 0.4393], ["N", 0.1667, 0.8333, 0.4393], ["N", 0.0, 0.0, 0.4393], ["N", 0.1667, 0.3333, 0.4393], ["N", 0.3333, 0.6667, 0.4393], ["N", 0.3333, 0.1667, 0.4393], ["N", 0.5, 0.5, 0.4393], ["N", 0.6667, 0.8333, 0.4393], ["N", 0.5, 0.0, 0.4393], ["N", 0.6667, 0.3333, 0.4393], ["N", 0.8333, 0.6667, 0.4393], ["N", 0.8333, 0.1667, 0.4393], ["Ga", 0.0, 0.5, 0.3955], ["Ga", 0.1667, 0.8333, 0.3955], ["Ga", 0.0, 0.0, 0.3955], ["Ga", 0.1667, 0.3333, 0.3955], ["Ga", 0.3333, 0.6667, 0.3955], ["Ga", 0.3333, 0.1667, 0.3955], ["Ga", 0.5, 0.5, 0.3955], ["Ga", 0.6667, 0.8333, 0.3955], ["Ga", 0.5, 0.0, 0.3955], ["Ga", 0.6667, 0.3333, 0.3955], ["Ga", 0.8333, 0.6667, 0.3955], ["Ga", 0.8333, 0.1667, 0.3955], ["N", 0.1667, 0.6667, 0.3812], ["N", 0.3333, 1.0, 0.3812], ["N", 0.1667, 0.1667, 0.3812], ["N", 0.3333, 0.5, 0.3812], ["N", 0.5, 0.8333, 0.3812], ["N", 0.5, 0.3333, 0.3812], ["N", 0.6667, 0.6667, 0.3812], ["N", 0.8333, 1.0, 0.3812], ["N", 0.6667, 0.1667, 0.3812], ["N", 0.8333, 0.5, 0.3812], ["N", 0.0, 0.8333, 0.3812], ["N", 1.0, 0.3333, 0.3812], ["H", 0.3333, 1.0, 0.3584], ["H", 0.1667, 0.1667, 0.3584], ["H", 0.3333, 0.5, 0.3584], ["H", 0.5, 0.8333, 0.3584], ["H", 0.6667, 0.6667, 0.3584], ["H", 0.6667, 0.1667, 0.3584], ["H", 0.8333, 0.5, 0.3584], ["H", 0.0, 0.8333, 0.3584], ["H", 1.0, 0.3333, 0.3584], ["Ga", 0.0012, 0.4933, 0.9975], ["Ga", 0.1714, 0.8317, 0.0022], ["Ga", 1.0, 0.0013, 0.0021], ["Ga", 0.1707, 0.3341, 0.0014], ["Ga", 0.3358, 0.6663, 0.9986], ["Ga", 0.3322, 0.1651, 0.0], ["Ga", 0.5024, 0.4966, 0.9992], ["Ga", 0.6663, 0.8259, 0.0005], ["Ga", 0.503, 0.9975, 0.9987], ["Ga", 0.667, 0.3292, 0.9992], ["Ga", 0.8335, 0.6627, 0.003], ["Ga", 0.8326, 0.1611, 0.9995], ["N", 0.1658, 0.6607, 0.0139], ["N", 0.3379, 0.0012, 0.0141], ["N", 0.1685, 0.1662, 0.0154], ["N", 0.3391, 0.5022, 0.0139], ["N", 0.5014, 0.8308, 0.0141], ["N", 0.5013, 0.3304, 0.014], ["N", 0.6659, 0.6612, 0.0154], ["N", 0.8306, 0.9951, 0.0147], ["N", 0.6672, 0.1641, 0.0139], ["N", 0.8354, 0.4947, 0.0136], ["N", 0.0028, 0.8331, 0.0147], ["N", 0.9998, 0.328, 0.0141], ["Ga", 0.1663, 0.6648, 0.0577], ["Ga", 0.335, 0.001, 0.058], ["Ga", 0.1674, 0.1671, 0.0586], ["Ga", 0.3348, 0.5011, 0.0577], ["Ga", 0.4998, 0.833, 0.0577], ["Ga", 0.5004, 0.3333, 0.0577], ["Ga", 0.6657, 0.6659, 0.0586], ["Ga", 0.8325, 0.9997, 0.0582], ["Ga", 0.6664, 0.1661, 0.0576], ["Ga", 0.8338, 0.4983, 0.0577], ["Ga", 0.0006, 0.8337, 0.0585], ["Ga", 0.9996, 0.3326, 0.0577], ["N", 0.0, 0.5, 0.0725], ["N", 0.1667, 0.8333, 0.0725], ["N", 0.0, 0.0, 0.0725], ["N", 0.1667, 0.3333, 0.0725], ["N", 0.3333, 0.6667, 0.0725], ["N", 0.3333, 0.1667, 0.0725], ["N", 0.5, 0.5, 0.0725], ["N", 0.6667, 0.8333, 0.0725], ["N", 0.5, 0.0, 0.0725], ["N", 0.6667, 0.3333, 0.0725], ["N", 0.8333, 0.6667, 0.0725], ["N", 0.8333, 0.1667, 0.0725], ["Ga", 0.0, 0.5, 0.1163], ["Ga", 0.1667, 0.8333, 0.1163], ["Ga", 0.0, 0.0, 0.1163], ["Ga", 0.1667, 0.3333, 0.1163], ["Ga", 0.3333, 0.6667, 0.1163], ["Ga", 0.3333, 0.1667, 0.1163], ["Ga", 0.5, 0.5, 0.1163], ["Ga", 0.6667, 0.8333, 0.1163], ["Ga", 0.5, 0.0, 0.1163], ["Ga", 0.6667, 0.3333, 0.1163], ["Ga", 0.8333, 0.6667, 0.1163], ["Ga", 0.8333, 0.1667, 0.1163], ["N", 0.1667, 0.6667, 0.1306], ["N", 0.3333, 1.0, 0.1306], ["N", 0.1667, 0.1667, 0.1306], ["N", 0.3333, 0.5, 0.1306], ["N", 0.5, 0.8333, 0.1306], ["N", 0.5, 0.3333, 0.1306], ["N", 0.6667, 0.6667, 0.1306], ["N", 0.8333, 1.0, 0.1306], ["N", 0.6667, 0.1667, 0.1306], ["N", 0.8333, 0.5, 0.1306], ["N", 0.0, 0.8333, 0.1306], ["N", 1.0, 0.3333, 0.1306], ["Ga", 0.1667, 0.6667, 0.1744], ["Ga", 0.3333, 1.0, 0.1744], ["Ga", 0.1667, 0.1667, 0.1744], ["Ga", 0.3333, 0.5, 0.1744], ["Ga", 0.5, 0.8333, 0.1744], ["Ga", 0.5, 0.3333, 0.1744], ["Ga", 0.6667, 0.6667, 0.1744], ["Ga", 0.8333, 1.0, 0.1744], ["Ga", 0.6667, 0.1667, 0.1744], ["Ga", 0.8333, 0.5, 0.1744], ["Ga", 0.0, 0.8333, 0.1744], ["Ga", 1.0, 0.3333, 0.1744], ["N", 0.0, 0.5, 0.1887], ["N", 0.1667, 0.8333, 0.1887], ["N", 0.0, 0.0, 0.1887], ["N", 0.1667, 0.3333, 0.1887], ["N", 0.3333, 0.6667, 0.1887], ["N", 0.3333, 0.1667, 0.1887], ["N", 0.5, 0.5, 0.1887], ["N", 0.6667, 0.8333, 0.1887], ["N", 0.5, 0.0, 0.1887], ["N", 0.6667, 0.3333, 0.1887], ["N", 0.8333, 0.6667, 0.1887], ["N", 0.8333, 0.1667, 0.1887], ["Ga", 0.0, 0.5, 0.2326], ["Ga", 0.1667, 0.8333, 0.2326], ["Ga", 0.0, 0.0, 0.2326], ["Ga", 0.1667, 0.3333, 0.2326], ["Ga", 0.3333, 0.6667, 0.2326], ["Ga", 0.3333, 0.1667, 0.2326], ["Ga", 0.5, 0.5, 0.2326], ["Ga", 0.6667, 0.8333, 0.2326], ["Ga", 0.5, 0.0, 0.2326], ["Ga", 0.6667, 0.3333, 0.2326], ["Ga", 0.8333, 0.6667, 0.2326], ["Ga", 0.8333, 0.1667, 0.2326], ["N", 0.1667, 0.6667, 0.2469], ["N", 0.3333, 1.0, 0.2469], ["N", 0.1667, 0.1667, 0.2469], ["N", 0.3333, 0.5, 0.2469], ["N", 0.5, 0.8333, 0.2469], ["N", 0.5, 0.3333, 0.2469], ["N", 0.6667, 0.6667, 0.2469], ["N", 0.8333, 1.0, 0.2469], ["N", 0.6667, 0.1667, 0.2469], ["N", 0.8333, 0.5, 0.2469], ["N", 0.0, 0.8333, 0.2469], ["N", 1.0, 0.3333, 0.2469], ["H", 0.3333, 1.0, 0.2697], ["H", 0.1667, 0.1667, 0.2697], ["H", 0.3333, 0.5, 0.2697], ["H", 0.5, 0.8333, 0.2697], ["H", 0.6667, 0.6667, 0.2697], ["H", 0.6667, 0.1667, 0.2697], ["H", 0.8333, 0.5, 0.2697], ["H", 0.0, 0.8333, 0.2697], ["H", 1.0, 0.3333, 0.2697], ["O", 0.7924, 0.152, 0.6687], ["O", 0.4935, 0.868, 0.9038], ["O", 0.3187, 0.0917, 0.7759], ["Hf", 0.3243, 0.5298, 0.6973], ["O", 0.9988, 0.4626, 0.9567], ["O", 0.7417, 0.1208, 0.8971], ["In", 0.8085, 0.3249, 0.6941], ["Hf", 0.4979, 0.3109, 0.9326], ["O", 0.0726, 0.097, 0.7764], ["In", 0.5167, 0.371, 0.6966], ["In", 0.0074, 0.6651, 0.6968], ["O", 0.0094, 0.0139, 0.9608], ["Hf", 0.3264, 0.8343, 0.932], ["Hf", 0.1661, 0.4849, 0.8222], ["O", 0.3252, 0.6726, 0.9574], ["O", 0.5627, 0.2309, 0.8986], ["O", 0.6381, 0.5515, 0.7289], ["Hf", 0.688, 0.6542, 0.9324], ["In", 0.5147, 0.0782, 0.7594], ["In", 0.3246, 0.7365, 0.7482], ["O", 0.3348, 0.1737, 0.6706], ["O", 0.0832, 0.8204, 0.7942], ["O", 0.4667, 0.6737, 0.7283], ["Hf", 0.657, 0.7289, 0.7487], ["O", 0.1871, 0.6586, 0.8445], ["Hf", 0.099, 0.9201, 0.7534], ["O", 0.1261, 0.9965, 0.9139], ["O", 0.3655, 0.5566, 0.8415], ["O", 0.8525, 0.686, 0.6708], ["O", 0.508, 0.4036, 0.8449], ["O", 0.0082, 0.1492, 0.7219], ["In", 0.8531, 0.8204, 0.8699], ["O", 0.1398, 0.3139, 0.8492], ["Hf", 0.6785, 0.4363, 0.7598], ["O", 0.6995, 0.6165, 0.7845], ["O", 0.3735, 0.0092, 0.841], ["O", 0.6312, 0.7088, 0.8403], ["O", 0.4531, 0.9394, 0.7225], ["O", 0.0105, 0.0176, 0.6675], ["O", 0.685, 0.0568, 0.7853], ["O", 0.9142, 0.8159, 0.7325], ["O", 0.1812, 0.539, 0.7262], ["O", 0.5331, 0.4916, 0.9577], ["O", 0.6567, 0.3148, 0.9571], ["In", 0.9364, 0.2051, 0.8717], ["In", 0.02, 0.6302, 0.8776], ["Hf", 0.2159, 0.0213, 0.8743], ["O", 0.7977, 0.9077, 0.7746], ["O", 0.8645, 0.4845, 0.7271], ["O", 0.8496, 0.1043, 0.8288], ["In", 0.8254, 0.3069, 0.9324], ["O", 0.1803, 0.346, 0.6701], ["Hf", 0.4974, 0.5474, 0.8086], ["O", 0.6092, 0.4833, 0.9039], ["O", 0.5373, 0.724, 0.7861], ["O", 0.1949, 0.3422, 0.9607], ["O", 0.8113, 0.141, 0.9583], ["O", 0.7293, 0.9083, 0.7222], ["O", 0.8348, 0.673, 0.962], ["O", 0.8336, 0.5877, 0.8511], ["Hf", 0.1474, 0.1761, 0.9339], ["In", 0.2777, 0.2672, 0.7643], ["O", 0.0565, 0.2792, 0.9113], ["O", 0.8569, 0.4287, 0.8939], ["In", 0.0443, 0.0866, 0.8228], ["O", 0.9382, 0.287, 0.7741], ["O", 0.5619, 0.2696, 0.7312], ["O", 0.3278, 0.1862, 0.9585], ["O", 0.7388, 0.1483, 0.7252], ["Hf", 0.6834, 0.4028, 0.871], ["O", 0.0963, 0.8361, 0.8566], ["In", 0.6732, 0.9618, 0.9329], ["O", 0.6672, 0.8022, 0.9592], ["In", 0.8809, 0.6801, 0.8091], ["O", 0.6575, 0.3427, 0.6695], ["O", 0.0063, 0.0424, 0.8701], ["O", 0.4941, 0.0028, 0.6668], ["In", 0.4417, 0.2048, 0.815], ["O", 0.3324, 0.6634, 0.6687], ["O", 0.8557, 0.4879, 0.7875], ["Hf", 0.1547, 0.1769, 0.6938], ["O", 0.2052, 0.0478, 0.7196], ["O", 0.6912, 0.7947, 0.901], ["O", 0.3145, 0.2505, 0.9025], ["O", 0.5645, 0.9132, 0.8465], ["O", 0.485, 0.3821, 0.7831], ["In", 0.326, 0.9875, 0.6926], ["O", 0.4974, 0.972, 0.9577], ["Hf", 0.7958, 0.2529, 0.8082], ["In", 0.0174, 0.494, 0.757], ["O", 0.1709, 0.6647, 0.9094], ["O", 0.4757, 0.5034, 0.6709], ["O", 0.9797, 0.4922, 0.6708], ["O", 0.3467, 0.9767, 0.8982], ["O", 0.9589, 0.3815, 0.8358], ["Hf", 0.859, 0.0906, 0.7525], ["O", 0.1845, 0.8418, 0.9608], ["O", 0.8775, 0.8681, 0.8243], ["O", 0.2605, 0.17, 0.841], ["O", 0.3163, 0.3425, 0.72], ["O", 0.6528, 0.2313, 0.8453], ["In", 0.0123, 0.834, 0.9417], ["O", 0.8832, 0.7164, 0.906], ["O", 0.3543, 0.5257, 0.8988], ["O", 0.2824, 0.4258, 0.7937], ["O", 0.1617, 0.8288, 0.6696], ["O", 0.1782, 0.6176, 0.7877], ["O", 0.3821, 0.8812, 0.7838], ["Hf", 0.3271, 0.3764, 0.8677], ["In", 0.1854, 0.4943, 0.9308], ["Hf", 0.6375, 0.9895, 0.6931], ["O", 0.6244, 0.2543, 0.7879], ["Hf", 0.2421, 0.8225, 0.8167], ["O", 0.1455, 0.7756, 0.7343], ["In", 0.8456, 0.8525, 0.6904], ["Hf", 0.5354, 0.0457, 0.8743], ["O", 0.6769, 0.8578, 0.6675], ["In", 0.497, 0.7193, 0.8743], ["Hf", 0.6928, 0.8942, 0.8136]]}, "definitions": "The barrier for holes is the channel's valence edge less the insulator's, and that for electrons is the insulator's conduction edge less the channel's. By our own rule, the glass's valence edge passes over one filled level for every 20 anions, which in oxides usually puts it 0.2 to 0.7 eV under the highest, and with nitrogen can put it further. Its conduction edge passes over up to as many empty levels that are spread over fewer than ten atoms.", "run_times": ["r²SCAN and HSE06 on the channel's crystal (4 atoms): 11 s on 16 vCPUs (Intel Xeon).", "melt, quench and vibrations of the glass with PET-MAD, 6 runs (110 atoms): 1,872 to 2,342 s each on 4 vCPUs (AMD EPYC).", "r²SCAN relaxation of the glass in the DFT code, 6 runs (110 atoms): 226 to 699 s each on 16 vCPUs (Intel Xeon).", "levels of the glass in the DFT code, once with HSE06 and twice with dielectric-dependent PBE0, 6 runs (110 atoms): 588 to 1,916 s each on 16 vCPUs (AMD EPYC, Intel Xeon).", "melt and quench of the insulator on the channel with PET-MAD, 10 runs (287 atoms): 1,020 to 1,874 s each on 16 vCPUs (AMD EPYC, Intel Xeon).", "r²SCAN relaxation of the stack in the DFT code, 10 runs (377 atoms): 454 to 1,909 s each on 16 vCPUs (Intel Xeon)."]}